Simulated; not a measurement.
{"material": "amorphous SiO₂/largely crystalline HfO₂ with an oxide layer of 75% Ca and 25% Na", "family": "dipole layers between amorphous silica and largely crystalline hafnia", "design": {"dopant": "Ca", "codopant": "Na", "share": 25}, "added_cations_1e14_per_cm2": {"Ca": 5.44, "Na": 1.81}, "method": "Learned potentials made this structure. NEP89 quenched the two films, and PET-MAD relaxed them, and then, with every mass set to 25 u, melted the middle of the stack at 5000 K, held it at 3200 K for 4.5 ps, cooled it to 1400 K in 9 ps and then to 100 K, and relaxed it. r²SCAN at 500 eV (PAW, Γ point, dipole correction) then relaxed it for up to 12 steps, towards 0.12 eV/Å. Atoms tagged 0 stayed where the potentials put them, and those tagged 2 moved as one body. The undoped stacks' and crystalline oxides' values were calculated beforehand in the DFT code, with the same PAW files. A threshold shift is the vacuum step of a blank, which is the same stack with a layer of HfO₂, less this stack's.", "check_against_measurements": "This method missed its check: for six elements, differences between mean shifts were 0.32 V off, where 0.25 was allowed and predicting no change gives 0.44. That supports a large change's direction, and not its size. The other quantities are unchecked. No measured shift was compared for Ca. No measured shift was compared for Na.", "limits": "There is no silicon channel, gate metal or fixed charge, and the layer was put at the interface by hand. The potentials have no explicit long-range electrostatics. PET-MAD's energies favour large dipoles more than r²SCAN's do, so it probably exaggerates differences between layers. The slab's free faces can set its gap. The melt's height is fixed by an assumed volume for each oxide, which the added thickness mostly repeats.", "note": "This is one small glass. Its step scatters from glass to glass by 0.6 to 1.2 V, depending on the layer, so only the mean of many is a prediction. A state's shares are as the DFT code divides it among the atoms, and another division would give other shares.", "zero_of_the_shifts": "The blank only adds HfO₂ to HfO₂, which should shift nothing, yet its vacuum step lies 0.26 ± 0.05 V from that of the stack with no layer, for an unknown cause. So the zero of these shifts is unsure by about that much, and those from the blank were mostly more negative than the measured ones.", "threshold_shift_of_all_cells_V": {"mean": -1.138, "standard_error": 0.086, "cells": 128, "mean_from_the_stack_with_no_layer": -0.874}, "r2SCAN": {"vacuum_step_hafnia_less_silica_eV": 0.697, "slab_gap_eV": 3.477, "highest_filled_state_shares": {"O": 0.95, "Si": 0.01, "Hf": 0.04, "Ca": 0.0, "Na": 0.0}, "lowest_empty_state_shares": {"O": 0.7, "Si": 0.25, "Hf": 0.0, "Ca": 0.04, "Na": 0.01}, "threshold_shift_V": -1.695, "largest_force_left_eV_per_angstrom": 0.095, "dopants": {"Ca": {"effective_coordination_number": 4.61, "oxygen_bond_angstrom": 2.294, "share_of_its_oxygens_on_Si": 0.57, "share_of_its_oxygens_on_Hf": 0.52}, "Na": {"effective_coordination_number": 3.99, "oxygen_bond_angstrom": 2.375, "share_of_its_oxygens_on_Si": 0.75, "share_of_its_oxygens_on_Hf": 0.5}}, "Si_O_Si_bridges": 42, "oxygens_on_one_Si": 12, "O_O_bonds": 0}, "structure_from_the_learned_potentials": {"cell_angstrom": [10.5, 10.5, 29.0], "elements": "O O Si Si Si Si O Si O O O Si O O O O O O O O Si Si Si Si O O O O O O O Si O O O O O O Si O Si O O O Si Si Si Si O O Si Si Si O O O Si O O O O O O Si Si Si O O O O O O Hf O O O Hf O Hf O O Hf Hf O Hf O O O O Hf O Hf Hf O O O O O O O O O O O O O O O O Hf O O Hf Hf O Hf O O O O Hf Hf Hf O Hf Hf Hf Hf O O O O O O Hf O O O O Hf Hf O O Hf Ca Na Na O Ca Ca O Ca O O O O O Ca Ca", "tags": "010000111110011101010010010000100010011011011011111011111011000100110000112111222221222122211122112221212111111212222112121212211211222112112121111111111111111", "positions_angstrom": [[1.488, 1.186, 7.186], [3.676, 1.497, 10.057], [5.208, 3.607, 6.53], [2.001, 6.512, 8.751], [0.108, 1.765, 7.88], [2.524, 10.424, 6.96], [6.56, 3.892, 10.26], [8.064, 9.986, 15.317], [3.373, 3.632, 11.786], [2.796, 8.524, 12.251], [6.465, 2.528, 12.531], [10.142, 4.735, 8.18], [2.964, 9.984, 8.479], [9.452, 7.931, 10.417], [4.573, 9.717, 10.695], [7.417, 9.395, 13.926], [0.076, 7.246, 5.386], [8.285, 7.29, 12.608], [6.92, 10.474, 6.398], [5.616, 8.079, 12.456], [5.449, 0.636, 6.732], [6.545, 5.991, 6.671], [4.193, 4.996, 11.754], [3.738, 6.014, 6.395], [5.057, 3.62, 8.146], [5.646, 5.01, 12.475], [7.717, 6.801, 5.916], [5.443, 2.107, 6.053], [2.614, 6.814, 5.562], [1.752, 9.341, 6.028], [2.228, 7.056, 10.216], [5.653, 4.68, 9.209], [9.348, 0.839, 7.371], [1.266, 7.563, 7.754], [7.491, 9.456, 11.269], [9.539, 5.99, 7.36], [3.376, 6.123, 7.98], [3.16, 6.04, 12.491], [9.475, 3.912, 11.008], [9.103, 8.836, 6.501], [4.34, 9.076, 12.189], [0.563, 1.889, 9.432], [10.342, 3.314, 7.4], [0.502, 4.142, 11.381], [6.789, 3.932, 11.898], [9.23, 7.217, 6.315], [4.042, 9.721, 15.159], [7.198, 8.502, 12.601], [4.438, 5.292, 10.147], [9.208, 4.411, 9.463], [10.431, 1.261, 10.847], [4.172, 0.146, 9.357], [2.127, 7.115, 11.822], [9.184, 2.276, 11.159], [8.32, 4.499, 12.013], [1.004, 1.245, 12.012], [9.76, 7.838, 12.058], [7.96, 9.428, 8.595], [2.226, 2.928, 19.638], [9.729, 10.461, 10.219], [6.523, 4.466, 6.104], [3.907, 4.44, 5.967], [3.986, 0.092, 6.212], [8.625, 9.303, 10.081], [1.427, 7.761, 6.138], [8.323, 10.082, 7.169], [10.037, 9.238, 12.719], [0.601, 6.9, 12.301], [5.176, 6.732, 6.204], [1.083, 5.178, 8.791], [6.45, 5.825, 8.322], [5.37, 0.556, 8.352], [7.363, 1.857, 19.581], [3.434, 2.414, 14.176], [7.486, 4.274, 21.792], [0.138, 0.612, 17.767], [9.675, 1.746, 16.27], [0.552, 5.578, 17.954], [7.487, 8.055, 23.17], [0.491, 6.808, 21.589], [3.986, 4.28, 21.801], [5.737, 5.39, 22.075], [3.985, 8.058, 23.176], [7.751, 5.727, 17.796], [5.737, 0.146, 22.083], [0.487, 4.279, 21.801], [9.236, 1.509, 23.563], [5.403, 7.876, 18.513], [2.236, 1.514, 23.57], [3.986, 2.81, 23.194], [5.737, 1.511, 23.561], [2.212, 4.27, 18.077], [7.308, 6.774, 19.375], [3.677, 8.162, 15.238], [2.237, 9.206, 23.607], [2.236, 3.958, 23.614], [5.689, 2.77, 19.194], [9.288, 0.376, 19.941], [9.233, 3.954, 23.612], [0.489, 9.533, 21.791], [3.979, 1.561, 21.608], [3.702, 5.634, 17.755], [2.235, 6.764, 23.554], [7.578, 0.816, 17.886], [7.485, 1.556, 21.606], [2.249, 5.512, 19.94], [2.059, 0.436, 19.896], [5.715, 5.71, 20.016], [9.244, 5.889, 19.909], [5.934, 9.75, 18.006], [10.492, 8.361, 18.336], [3.974, 6.809, 21.59], [9.084, 9.699, 18.129], [0.488, 8.056, 23.175], [5.739, 9.202, 23.602], [2.237, 0.152, 22.088], [7.487, 9.529, 21.784], [0.601, 1.981, 14.912], [7.574, 9.15, 16.626], [3.985, 9.533, 21.791], [2.51, 2.235, 15.808], [0.486, 2.809, 23.195], [3.962, 1.656, 19.378], [9.238, 6.759, 23.543], [0.688, 6.903, 19.485], [9.236, 5.39, 22.075], [2.236, 5.396, 22.079], [3.995, 6.726, 19.398], [5.879, 0.302, 19.948], [5.74, 3.956, 23.613], [9.686, 10.002, 15.682], [4.096, 0.045, 18.21], [5.735, 6.762, 23.541], [0.488, 1.561, 21.608], [7.486, 2.807, 23.191], [3.497, 2.589, 17.515], [0.53, 2.999, 17.638], [9.235, 9.199, 23.6], [2.426, 7.974, 19.301], [0.498, 1.761, 19.478], [9.238, 0.146, 22.084], [7.948, 1.113, 15.154], [7.485, 6.803, 21.587], [9.292, 4.51, 18.078], [2.044, 9.651, 17.936], [8.008, 1.033, 12.811], [6.382, 2.375, 16.319], [8.59, 3.351, 16.599], [1.497, 3.359, 13.179], [4.42, 1.705, 12.319], [9.091, 3.032, 19.462], [2.398, 3.263, 9.838], [2.248, 4.271, 15.868], [5.325, 10.224, 15.982], [2.664, 0.061, 15.587], [4.316, 10.132, 13.449], [7.696, 8.717, 19.147], [3.709, 6.0, 15.597], [0.94, 10.311, 13.944]]}, "structure_after_r2SCAN": {"cell_angstrom": [10.5, 10.5, 29.0], "elements": "O O Si Si Si Si O Si O O O Si O O O O O O O O Si Si Si Si O O O O O O O Si O O O O O O Si O Si O O O Si Si Si Si O O Si Si Si O O O Si O O O O O O Si Si Si O O O O O O Hf O O O Hf O Hf O O Hf Hf O Hf O O O O Hf O Hf Hf O O O O O O O O O O O O O O O O Hf O O Hf Hf O Hf O O O O Hf Hf Hf O Hf Hf Hf Hf O O O O O O Hf O O O O Hf Hf O O Hf Ca Na Na O Ca Ca O Ca O O O O O Ca Ca", "tags": "010000111110011101010010010000100010011011011011111011111011000100110000112111222221222122211122112221212111111212222112121212211211222112112121111111111111111", "positions_angstrom": [[1.488, 1.186, 7.186], [3.675, 1.499, 10.044], [5.208, 3.607, 6.53], [2.001, 6.512, 8.751], [0.108, 1.765, 7.88], [2.524, 10.424, 6.96], [6.574, 3.898, 10.248], [8.116, 9.956, 15.192], [3.415, 3.654, 11.798], [2.822, 8.542, 12.196], [6.49, 2.537, 12.506], [10.142, 4.735, 8.18], [2.964, 9.984, 8.479], [9.497, 7.924, 10.359], [4.603, 9.693, 10.642], [7.411, 9.352, 13.835], [0.076, 7.246, 5.386], [8.321, 7.261, 12.538], [6.92, 10.474, 6.398], [5.628, 8.022, 12.364], [5.449, 0.636, 6.732], [6.545, 5.991, 6.671], [4.233, 5.011, 11.748], [3.738, 6.014, 6.395], [5.057, 3.62, 8.146], [5.688, 5.034, 12.458], [7.717, 6.801, 5.916], [5.443, 2.107, 6.053], [2.614, 6.814, 5.562], [1.752, 9.341, 6.028], [2.241, 7.056, 10.207], [5.653, 4.68, 9.209], [9.348, 0.839, 7.371], [1.266, 7.563, 7.754], [7.498, 9.414, 11.211], [9.539, 5.99, 7.36], [3.376, 6.123, 7.98], [3.187, 6.056, 12.475], [9.507, 3.906, 11.024], [9.103, 8.836, 6.501], [4.379, 9.053, 12.133], [0.553, 1.902, 9.42], [10.342, 3.314, 7.4], [0.536, 4.143, 11.392], [6.818, 3.942, 11.886], [9.23, 7.217, 6.315], [4.09, 9.709, 15.039], [7.208, 8.449, 12.531], [4.457, 5.318, 10.144], [9.232, 4.406, 9.475], [10.458, 1.252, 10.837], [4.172, 0.146, 9.357], [2.149, 7.13, 11.812], [9.221, 2.274, 11.171], [8.346, 4.503, 12.003], [1.082, 1.241, 11.944], [9.786, 7.833, 12.007], [7.96, 9.428, 8.595], [2.236, 2.926, 19.464], [9.731, 10.478, 10.178], [6.523, 4.466, 6.104], [3.907, 4.44, 5.967], [3.986, 0.092, 6.212], [8.655, 9.294, 10.059], [1.427, 7.761, 6.138], [8.323, 10.082, 7.169], [10.042, 9.256, 12.617], [0.628, 6.908, 12.293], [5.176, 6.732, 6.204], [1.083, 5.178, 8.791], [6.45, 5.825, 8.322], [5.37, 0.556, 8.352], [7.381, 1.856, 19.404], [3.518, 2.351, 14.105], [7.483, 4.26, 21.603], [0.167, 0.601, 17.612], [9.707, 1.74, 16.127], [0.556, 5.583, 17.739], [7.484, 8.041, 22.982], [0.489, 6.794, 21.401], [3.984, 4.266, 21.613], [5.734, 5.377, 21.886], [3.982, 8.044, 22.988], [7.779, 5.753, 17.594], [5.734, 0.132, 21.895], [0.484, 4.265, 21.612], [9.233, 1.495, 23.375], [5.399, 7.87, 18.337], [2.233, 1.5, 23.382], [3.983, 2.796, 23.006], [5.734, 1.497, 23.373], [2.21, 4.272, 17.906], [7.313, 6.759, 19.2], [3.749, 8.15, 15.059], [2.234, 9.192, 23.419], [2.234, 3.944, 23.426], [5.708, 2.766, 19.032], [9.287, 0.371, 19.764], [9.23, 3.94, 23.424], [0.486, 9.519, 21.603], [3.976, 1.547, 21.419], [3.686, 5.635, 17.549], [2.232, 6.75, 23.366], [7.619, 0.826, 17.698], [7.482, 1.542, 21.417], [2.245, 5.486, 19.736], [2.06, 0.428, 19.716], [5.717, 5.692, 19.818], [9.25, 5.862, 19.714], [5.947, 9.738, 17.861], [10.501, 8.354, 18.193], [3.972, 6.795, 21.402], [9.099, 9.69, 18.006], [0.486, 8.042, 22.987], [5.736, 9.188, 23.414], [2.234, 0.138, 21.9], [7.484, 9.515, 21.596], [0.656, 1.946, 14.789], [7.611, 9.126, 16.49], [3.982, 9.519, 21.603], [2.566, 2.175, 15.711], [0.484, 2.795, 23.007], [3.985, 1.651, 19.214], [9.235, 6.745, 23.354], [0.688, 6.88, 19.307], [9.234, 5.376, 21.886], [2.233, 5.382, 21.891], [4.003, 6.703, 19.214], [5.89, 0.297, 19.753], [5.737, 3.942, 23.425], [9.739, 9.97, 15.523], [4.095, 0.043, 18.044], [5.732, 6.748, 23.353], [0.485, 1.547, 21.42], [7.484, 2.793, 23.003], [3.544, 2.621, 17.365], [0.561, 2.99, 17.456], [9.232, 9.185, 23.412], [2.43, 7.943, 19.131], [0.519, 1.763, 19.314], [9.235, 0.132, 21.896], [8.008, 1.078, 14.981], [7.482, 6.789, 21.399], [9.298, 4.524, 17.867], [2.044, 9.628, 17.808], [7.98, 0.986, 12.713], [6.438, 2.292, 16.13], [8.641, 3.375, 16.358], [1.564, 3.496, 13.276], [4.462, 1.694, 12.269], [9.096, 3.024, 19.239], [2.351, 3.243, 9.932], [2.249, 4.228, 15.619], [5.363, 10.232, 15.85], [2.693, 0.016, 15.454], [4.391, 10.129, 13.356], [7.695, 8.702, 18.992], [3.729, 6.0, 15.42], [0.961, 10.314, 13.856]]}, "run_times": ["melt and quench of 2 cells with the learned potential PET-MAD, 64 runs (159 atoms): 2,047 to 5,089 s each on 4 vCPUs (AMD EPYC, Intel Xeon).", "r²SCAN relaxation, 128 runs (159 atoms): 94 to 1,174 s each on 16 vCPUs (AMD EPYC, Intel Xeon).", "HSE06 single point, 4 runs (159 atoms): 416 to 817 s each on 16 vCPUs (AMD EPYC, Intel Xeon)."]}